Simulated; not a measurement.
{"formula": "FeVCl6", "space_group": "C2/c", "property": "band gap", "method": {"name": "HSE06, without phonons or spin–orbit coupling", "program": "dft", "known_error": "In our tests on 44 magnetic insulators of 3d metals, HSE06 missed the measured gap, mostly an edge of absorption, by 0.7 eV on average, and was usually too wide."}, "notes": ["HSE06's band edges were sought on its k-mesh, at points where the ground state's bands lie at or near their edges, and where its own levels pointed to a narrower gap. So a place that symmetry doesn't fix is usually taken from those bands, and is only rough.", "HSE06 can hold up moments and open a false gap in a compound that is really a metal, as many with one d electron or a mixed valence are.", "Coordinates of k are in the reciprocal axes of the conventional cell.", "The remaining notes are on the crystal's structure and ground state.", "The crystal's structure is within 0.1 Å of space group P-31c.", "r²SCAN+U+rVV10 can choose the wrong magnetic order, or give one to a crystal that really has none.", "With a U, an order of the d orbitals can distort a crystal far more than it really does."], "values": {"band_gap_eV": 2.44, "gap_type": "indirect", "valence_top_at": "near k = (0.31, 0.58, 0.28)", "conduction_bottom_at": "zone-boundary point k = (0, 1, 0.5)", "least_direct_gap_eV": 2.48, "least_direct_gap_at": "zone-boundary point k = (0, 1, 0)", "sizes_of_the_largest_moments_within_atomic_spheres_μB": {"Fe": 4.09, "V": 1.74, "Cl": 0.11}}, "structure": {"cell": {"a": 6.077, "b": 10.506, "c": 11.591, "beta": 90.44}, "sites": [["Fe", "4e", 0, 0.0012, 0.25], ["V", "4e", 0, 0.3351, 0.25], ["Cl", "8f", 0.1413, 0.1677, 0.3689], ["Cl", "8f", 0.1772, 0.4889, 0.3675], ["Cl", "8f", 0.1782, 0.1561, 0.8669]], "relaxed_in": "r²SCAN+U+rVV10 (U = 2.5 eV on Fe and 1 eV on V)", "starting_structure": "a calculated one, made by putting other elements into a structure from the Materials Project or the Crystallography Open Database and relaxing it with the learned potential PET-OMat"}, "ground_state": {"method": "r²SCAN+U+rVV10", "program": "dft", "energy_above_hull_meV_per_atom": 0, "band_gap_eV": 1.34, "magnetic_order": "antiferromagnetic"}, "notes_on_the_results": {"notes": ["The remaining notes are on the crystal's structure and ground state.", "The crystal's relaxation began in space group P-31c with 16 atoms in the primitive cell, and didn't keep that symmetry."]}, "run_times": {"this_property": ["HSE06 single point with band energies (16 atoms, 24 k-points, bands at 5 k-points, spin-polarised): 1.9 min on 16 vCPUs (Intel Xeon)."]}}